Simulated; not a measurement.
{"formula": "Cu2MnGaS4", "space_group": "I-42m", "property": "phonon spectrum", "method": {"name": "harmonic phonons by finite displacements in r²SCAN", "program": "The DFT code for the forces and phonopy 4.13 for the interpolation, with our own scripts for the force constants and sums", "known_error": "In our tests on crystals that r²SCAN makes magnetic metals, the highest optical frequency at Γ, without any longitudinal shift, was typically 4% from the measured one and at worst 19% (12 crystals), but it gave a stable ferromagnet (hcp Co) a large imaginary mode in two programs."}, "notes": ["The force constants are from frozen waves at 4 distinct wavevectors, on a superlattice that is at least 10 Å across.", "The electrons are smeared by 0.15 eV, which weakens any anomaly that comes from the Fermi surface.", "The sums over the modes are given whether or not the crystal survives to each temperature, and leave out anharmonicity, thermal expansion, the electrons' part and the spins' part.", "The k-points can move a metal's low modes far: in our tests a denser mesh raised one by half in one metal, and made a large imaginary one real in another.", "An instability that the Fermi surface causes between the calculated wavevectors could be missed, as could a weak one to a uniform strain.", "The Debye temperature is that of a Debye spectrum with the same mean frequency, and can lie far from the usual one, which rests on the sound waves.", "The dispersion's lines are in the reciprocal axes of the conventional cell, and run from Γ up to the wave that doubles the primitive cell. A point with * is interpolated, which is least sure for the lowest branches, and can make a real mode imaginary.", "Wavevectors q are in the reciprocal axes of the conventional cell.", "The remaining notes are on the crystal's structure and ground state.", "Without a U, r²SCAN can turn an insulating sulfide or selenide with moments into a metal, as r²SCAN did GaV₄S₈ in our tests, though most such metals had no gap in HSE06 either.", "r²SCAN can give a metal moments that are too large, or that the real one lacks, and can choose the wrong order."], "caution": "The crystal's structure or ground state is in some doubt; see the notes after the results.", "values": {"has_imaginary_modes": false, "highest_frequency_cm-1": 351, "optical_frequencies_at_gamma_cm-1": [89, 89, 99, 110, 111, 111, 178, 189, 189, 267, 267, 288, 292, 304, 308, 313, 313, 327, 338, 338, 350], "frequencies_at_zone_boundary_cm-1": {"q = (1/2, 0, 1/2)": [61, 75, 77, 83, 97, 100, 110, 121, 146, 153, 173, 176, 259, 278, 279, 287, 288, 306, 309, 313, 333, 334, 346, 347], "q = (1/2, 1/2, 0)": [66, 68, 69, 70, 74, 79, 104, 104, 158, 172, 175, 183, 268, 274, 282, 284, 302, 304, 308, 311, 329, 336, 339, 351], "q = (0, 0, 1)": [71, 71, 77, 77, 84, 97, 97, 100, 128, 142, 196, 196, 268, 268, 274, 285, 308, 308, 310, 326, 327, 331, 331, 338]}, "dispersion_cm-1": {"(ζ, 0, 0)": {"ζ = 0": [0, 0, 0, 89, 89, 99, 110, 111, 111, 178, 189, 189, 267, 267, 288, 292, 304, 308, 313, 313, 327, 338, 338, 350], "ζ = 1/4*": [40, 47, 71, 85, 94, 99, 103, 109, 120, 177, 180, 183, 269, 273, 278, 284, 300, 303, 313, 320, 328, 337, 342, 350], "ζ = 1/2*": [70, 71, 78, 80, 99, 103, 104, 120, 140, 160, 167, 180, 262, 273, 279, 285, 292, 303, 312, 314, 330, 337, 346, 347], "ζ = 3/4*": [70, 73, 79, 85, 91, 92, 102, 108, 138, 150, 182, 190, 261, 269, 280, 283, 302, 305, 306, 321, 331, 336, 337, 340], "ζ = 1": [71, 71, 77, 77, 84, 97, 97, 100, 128, 142, 196, 196, 268, 268, 274, 285, 308, 308, 310, 326, 327, 331, 331, 338]}, "(ζ, ζ, 0)": {"ζ = 0": [0, 0, 0, 89, 89, 99, 110, 111, 111, 178, 189, 189, 267, 267, 288, 292, 304, 308, 313, 313, 327, 338, 338, 350], "ζ = 1/8*": [22, 31, 56, 88, 91, 96, 106, 108, 119, 178, 183, 187, 267, 271, 283, 286, 303, 304, 315, 317, 327, 338, 341, 350], "ζ = 1/4*": [41, 60, 84, 86, 90, 97, 98, 110, 125, 172, 178, 185, 268, 275, 280, 285, 294, 303, 314, 315, 329, 337, 347, 348], "ζ = 3/8*": [57, 72, 79, 80, 82, 83, 94, 109, 147, 170, 177, 183, 269, 274, 278, 287, 297, 302, 311, 313, 329, 336, 342, 351], "ζ = 1/2": [66, 68, 69, 70, 74, 79, 104, 104, 158, 172, 175, 183, 268, 274, 282, 284, 302, 304, 308, 311, 329, 336, 339, 351]}, "(0, 0, ζ)": {"ζ = 0": [0, 0, 0, 89, 89, 99, 110, 111, 111, 178, 189, 189, 267, 267, 288, 292, 304, 308, 313, 313, 327, 338, 338, 350], "ζ = 1/4*": [23, 23, 38, 88, 88, 97, 108, 109, 109, 176, 190, 190, 267, 267, 288, 288, 307, 309, 312, 312, 328, 337, 337, 348], "ζ = 1/2*": [44, 44, 74, 87, 87, 92, 104, 104, 105, 170, 193, 193, 267, 267, 281, 286, 309, 311, 311, 312, 330, 335, 335, 345], "ζ = 3/4*": [61, 61, 83, 83, 87, 99, 99, 101, 107, 157, 195, 195, 267, 267, 276, 285, 309, 309, 310, 319, 331, 332, 332, 340], "ζ = 1": [71, 71, 77, 77, 84, 97, 97, 100, 128, 142, 196, 196, 268, 268, 274, 285, 308, 308, 310, 326, 327, 331, 331, 338]}}, "density_of_states": {"bin_width_cm-1": 20, "percent_of_modes": [0, 1, 2, 9, 13, 8, 2, 3, 8, 4, 0, 0, 0, 11, 8, 14, 10, 7]}, "mean_frequency_cm-1": 209, "mean_frequency_by_element_cm-1": {"Cu": 130, "Mn": 174, "Ga": 174, "S": 267}, "debye_temperature_of_the_mean_frequency_K": 402, "widest_gap_cm-1": 63, "branch_groups": [{"branches": 12, "range_cm-1": [0, 196], "kinetic_energy_percent": {"Cu": 44, "S": 19, "Ga": 19, "Mn": 18}}, {"branches": 12, "range_cm-1": [259, 351], "kinetic_energy_percent": {"S": 81}}], "zero_point_energy_meV_per_atom": 38.9, "vibrational_free_energy_meV_per_atom": {"50 K": 38, "100 K": 35, "200 K": 19, "298 K": -8, "600 K": -130, "1000 K": -351}, "vibrational_entropy_J_per_K_mol_atoms": {"50 K": 3.3, "100 K": 9.8, "200 K": 21.4, "298 K": 30.0, "600 K": 46.5, "1000 K": 59.1}, "isochoric_heat_capacity_J_per_K_mol_atoms": {"50 K": 6.2, "100 K": 13.0, "200 K": 20.2, "298 K": 22.5, "600 K": 24.3, "1000 K": 24.7}, "isochoric_specific_heat_at_298_K_J_per_g_K": 0.475, "mean_on_site_force_constant_N_per_m": {"Cu": 80, "Mn": 127, "Ga": 164, "S": 149}, "rms_displacement_along_one_axis_at_298_K_Å": {"Cu": 0.117, "Mn": 0.107, "Ga": 0.1, "S": 0.099}, "rms_displacement_along_one_axis_at_0_K_Å": {"Cu": 0.051, "Mn": 0.049, "Ga": 0.044, "S": 0.051}, "rms_displacement_by_axis_at_298_K_Å": {"Cu": {"c": 0.118, "perpendicular to c": 0.116}, "Mn": {"c": 0.114, "perpendicular to c": 0.104}, "Ga": {"c": 0.1, "perpendicular to c": 0.1}, "S": {"c": 0.099, "perpendicular to c": 0.099}}}, "structure": {"cell": {"a": 5.346, "c": 10.558}, "sites": [["Cu", "4d", 0, 0.5, 0.25], ["Mn", "2a", 0, 0, 0], ["Ga", "2b", 0, 0, 0.5], ["S", "8i", 0.2438, 0.2438, 0.3714]], "relaxed_in": "r²SCAN", "starting_structure": "a calculated one from the Alexandria database"}, "ground_state": {"method": "r²SCAN", "program": "dft", "energy_above_hull_meV_per_atom": 8, "magnetic_order": "ferromagnetic"}, "notes_on_the_results": {"notes": ["The zone's boundary is listed only where a wave doubles the cell. The softest mode there has 45% of its kinetic energy on Cu, 27% on S and 26% on Ga.", "The forces are those of its calculated ferromagnetic order at 0 K.", "The remaining notes are on the crystal's structure and ground state.", "The Mn ions lie on a symmetry axis and, by a rough count from the net moment, may have their d level partly filled. Uniform strains that split it led to no clearly lower state, but no run started from a Jahn–Teller distortion that alternates from ion to ion. So r²SCAN could have missed a gap that needs such a distortion, or an order of the orbitals or charges."]}, "run_times": {"this_property": ["r²SCAN single point (8 atoms, 600 k-points, spin-polarised): 52 s on 4 vCPUs (AMD EPYC).", "r²SCAN single point, 34 runs (spin-polarised): from 38 s (8 atoms, 600 k-points) to 82 s (16 atoms, 300 k-points) on 16 vCPUs (AMD EPYC), summing to 36 min.", "phonopy, phonon spectrum and thermal properties from given force constants (8 atoms): 2 s on 4 vCPUs (Intel Xeon).", "phonopy, phonon density of states from given force constants (8 atoms): 1 s on 4 vCPUs (Intel Xeon).", "phonopy, phonon dispersion from given force constants (8 atoms): 1 s on 4 vCPUs (Intel Xeon).", "Together these used 9.7 vCPU-hours."]}}